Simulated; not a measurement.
{"formula": "SrV2O6", "space_group": "P-31m", "property": "electronic permittivity and Born charges", "method": {"name": "HSE06 perturbation theory, with the ions held, on the structure from r²SCAN", "program": "dft", "known_error": "In our tests of HSE06 on 19 crystals without moments, the electronic permittivity was typically 2% from the measured one, and at worst 35% too low."}, "notes": ["The indices and the reflectance, at normal incidence, hold well below the gap and above the vibrations, and the polarisability is by Clausius and Mossotti's relation. A single permittivity is a mean over directions, and the single index and the reflectance follow from the mean electronic permittivity. The principal indices are listed lowest first, and the birefringence is their spread.", "Tensors have x along a and y in the plane of a and b, and a Born tensor is that of the atom at its site's listed position, with a row for each direction of the field.", "The remaining notes are on the crystal's structure and ground state.", "The gap in r²SCAN is typically 20 to 30% too narrow, by our tests."], "caution": "Some of these results are doubtful; see the notes after them.", "structure": {"cell": {"a": 4.973, "c": 5.33}, "sites": [["Sr", "1a", 0, 0, 0], ["V", "2d", "1/3", "2/3", 0.5], ["O", "6k", 0.3969, 0, 0.2993]], "relaxed_in": "r²SCAN", "starting_structure": "a calculated one from the Open Quantum Materials Database"}, "values": {"electronic_permittivity": 5.17, "refractive_index": 2.27, "principal_refractive_indices": [1.836, 2.464, 2.464], "birefringence": 0.629, "reflectance_below_the_gap": 0.151, "electronic_polarisability_Å3_per_formula_unit": 15.9, "electronic_permittivity_tensor": [[6.07, 0, 0], [0, 6.07, 0], [0, 0, 3.37]], "born_charges_e": [{"site": "Sr", "mean": 2.85, "tensor": [[2.51, 0, 0], [0, 2.51, 0], [0, 0, 3.54]]}, {"site": "V", "mean": 6.47, "tensor": [[8.34, 0, 0], [0, 8.34, 0], [0, 0, 2.75]]}, {"site": "O", "mean": -2.63, "tensor": [[-1.48, 0, -0.62], [0, -4.91, 0], [-0.54, 0, -1.51]]}]}, "ground_state": {"method": "r²SCAN", "program": "dft", "energy_above_hull_meV_per_atom": 80, "magnetic_order": "none"}, "notes_on_the_results": {"notes": ["The structure's stability wasn't tested in HSE06. In r²SCAN a vibration at Γ is imaginary, at 296i cm⁻¹.", "The remaining notes are on the crystal's structure and ground state.", "The crystal lies 80 meV per atom above another structure of this formula, a measured one (COD 1540209) in space group Pnma."]}, "run_times": {"this_property": ["HSE06 single point (9 atoms, 4×4×4 k-mesh): 9 s on 16 vCPUs (Intel Xeon).", "HSE06 DFPT permittivity and Born charges with their ground state (9 atoms, 4×4×4 k-mesh, further k-points of its own for the field's response): 42 s on 16 vCPUs (Intel Xeon).", "Together these used 14 vCPU-minutes."]}}